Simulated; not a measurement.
{"what": "The least recoil energy that knocks O off a surface, as in sputtering and in the ion step of plasma atomic layer etching", "surface": "Ru(0001), with a quarter layer of O in hcp hollows (2×2)", "kick": "It's given to the O atom, 25° from the outward normal, towards one azimuth that was drawn at random from those with no atom straight ahead.", "series": "Other records change the material, its ending, the modifier, its coverage, the kicked atoms or the angle.", "method": "Born–Oppenheimer molecular dynamics in plane-wave PAW DFT, with r²SCAN in VASP, a cutoff of 400 eV and no dipole correction. It has a shifted 2×2 mesh, Gaussian smearing of 0.2 eV, whose free energy it follows, and the PAW files O and Ru.", "search": "The kicked atoms are given one common velocity, and the rest start still, at 0 K. Velocity Verlet moves them on VASP's forces, with no thermostat and a time step that keeps each move under about 0.1 Å. As bonds stretch, the electrons are solved again from spin-polarised starts, and a lower state is taken. A trial near the threshold then goes back to about where that state became the lower. The energy that it still gains is added to the outward motion of the kicked atoms and their ligands. A trial ends once the leading atom has turned back, or has come clear, with whatever it carries, by 2.5 Å more than the covalent radii's sum and at least 4 Å, or by 0.8 Å less once it's over the whole slab and pulled by under 0.2 eV/Å. One that does neither in 1.6 ps or 700 steps, or that nears the slab's next image, counts as not leaving. One that is clear counts as leaving if it has energy to spare. That is its kinetic energy along the normal, less the binding that remains and the numerical drift of the total energy, of which a hot molecule, or one with atoms that weren't kicked, is charged only its rise's share. The binding comes from the slab and the fragment calculated apart, each neutral and as it stands. Kicks are tried until one that takes it off and one that doesn't lie within 6%. That assumes that a stronger kick never does less, which can fail where the atom runs into others or can take them with it. Where that seemed likely, a weaker kick was tried too.", "limits": "This is one site and one direction, and counts only the first flight. What leaves is taken to be neutral, and the electrons stay in their lowest state that was found. Their total spin is free to change, which a real flight may be too quick for, and would then cost more. There are no vibrations, which would spread the threshold, and no spin–orbit coupling, which would lower it for a heavy open-shell atom. It isn't the ion energy at which sputtering begins, since an ion passes on only part of its energy, and that has to be turned outwards.", "check_against_measurements": "Three thresholds in r²SCAN were checked against electron-beam damage. A threshold's largest part is the energy to free an atom, which was checked by 24 elements' cohesive energies, without zero-point or spin–orbit terms. In r²SCAN those are a mean of 0.36 eV (6%) off, and the differences between elements 0.51 eV (25%), of which 94% have the right sign. The three thresholds meet the marks that were set beforehand, but those differences miss theirs, of 20%, so a comparison between elemental solids is rough. Its bonds to other elements weren't checked.", "slab": "Ru₆₄O₄, over 101 Å². The slab was cut from the bulk crystal, with 4 atomic layers. The lowest 2 are held at the bulk's places. Its lattice is r²SCAN+rVV10's, from our DFT code. Its free atoms were relaxed in r²SCAN in VASP, to a largest force of 0.04 eV/Å.", "threshold_in_r²SCAN": {"eV": 7.42, "between_eV": [7.215, 7.612], "found": "where the spare energy vanishes, by interpolation", "the_O_leaves_just_above_it_as": "O", "ratio_to_the_frozen_removal_energy": 1.24, "note": "After a kick of 7.215 eV, O comes clear, but too slowly along the normal to get away. It then still has 1.2 eV of sideways motion, and wasn't followed further, so it might bounce off, and a kick under this threshold remove it in the end."}, "the_kicked_atoms": {"about": "In r²SCAN, before the kick. Bonds are judged by distance, up to 1.25 times the covalent radii's sum, but none is counted between a compound's cations, and only one for an H on a non-metal. Bader's charges scatter by about 0.1 e between like atoms.", "kicked_mass_Da": 16.0, "depth_of_the_O_under_the_highest_atom_Å": 0.0, "bonds_to_the_rest_Å": {"O–Ru": [2.0, 2.0, 2.01]}, "Bader_charges_e": {"the_kicked_O": -0.87, "mean_of_the_atoms_that_hold_it": {"Ru": 0.22}}}, "frozen_removal_energy": {"about": "The energy to take the kicked atoms far away with every atom frozen, theirs and the slab's, as single points on the r²SCAN structure. The slab and the free atoms are each neutral, and each the lowest that a few starting spins led to. The other methods start from r²SCAN's electronic states, and only rVV10 has long-range dispersion. Nothing relaxes, so it's more than a desorption energy.", "eV": {"r²SCAN": 5.98, "r²SCAN+rVV10": 6.09, "PBEsol": 6.68, "RPBE": 5.53}, "the_methods": "agree that it costs energy", "spread_eV": 1.15, "spread_%_of_r²SCAN's": 19.2, "moments_in_r²SCAN_μB": {"free O": 2, "the slab that is left": 0.06}}, "trials_in_r²SCAN": [{"kick_eV": 7.215, "outcome": "O comes clear, but would fall back", "after_fs": 92, "steps_calculated": 52, "highest_rise_Å": 2.63, "kinetic_energy_along_the_normal_eV": 0.05, "binding_that_remains_eV": 0.15, "spare_eV": -0.15, "gained_by_changes_of_spin_state_eV": 0.01, "drift_of_the_total_energy_%_of_the_kick": 0.7}, {"kick_eV": 7.612, "outcome": "O leaves", "after_fs": 64, "steps_calculated": 42, "highest_rise_Å": 2.63, "kinetic_energy_along_the_normal_eV": 0.39, "binding_that_remains_eV": 0.18, "spare_eV": 0.14, "gained_by_changes_of_spin_state_eV": 0.01, "drift_of_the_total_energy_%_of_the_kick": 0.9}, {"kick_eV": 8.12, "outcome": "O leaves", "after_fs": 58, "steps_calculated": 42, "highest_rise_Å": 2.8, "kinetic_energy_along_the_normal_eV": 0.78, "binding_that_remains_eV": 0.14, "spare_eV": 0.58, "gained_by_changes_of_spin_state_eV": 0.01, "drift_of_the_total_energy_%_of_the_kick": 0.8}, {"kick_eV": 9.565, "outcome": "O leaves", "after_fs": 42, "steps_calculated": 37, "highest_rise_Å": 2.7, "kinetic_energy_along_the_normal_eV": 2.02, "binding_that_remains_eV": 0.18, "spare_eV": 1.78, "drift_of_the_total_energy_%_of_the_kick": 0.7}], "the_slowest_flight_that_left": {"about": "In r²SCAN, after the kick of 7.612 eV. The rise, the kinetic energy and the pull are along the normal, for the centre of mass of the kicked atoms with any ligands that hung on them, less any that have broken away. Their moment is that within the PAW spheres, which hold only part of it.", "columns": ["fs", "rise_Å", "kinetic_energy_eV", "the_cell's_potential_energy_eV", "pull_back_eV_per_Å", "moment_μB"], "rows": [[6.8, 0.56, 4.74, 1.59, 4.36, 0.0], [13.69, 1.02, 2.71, 3.58, 3.88, 0.66], [25.16, 1.56, 1.29, 4.86, 1.8, 1.15], [38.81, 2.02, 0.69, 5.45, 0.84, 1.33], [59.79, 2.54, 0.41, 5.77, 0.3, 1.43]], "hardest_pull_eV_per_Å": 4.61, "at_a_rise_of_Å": 0.87, "as_O_comes_clear": {"angle_from_the_normal_deg": 61, "kinetic_energy_of_its_sideways_motion_eV": 1.3, "kinetic_energy_of_the_slab_eV": 0.17, "largest_move_of_an_atom_of_the_slab_Å": 0.17}}, "least_energy_of_a_particle_that_could_give_the_kick": {"about": "By the kinematics of one elastic head-on collision, from the r²SCAN threshold. They hold only for one direct hit from behind the atom, as by an electron that has crossed a thin foil, and aren't thresholds for a plasma's ions.", "an_ion_eV": {"He": 11.6, "Ne": 7.52, "Ar": 9.08, "Kr": 13.8, "Xe": 19.1}, "an_electron_keV": 51.5}, "tests_of_the_method": {"The frozen removal energy in r²SCAN on a shifted 3×3 mesh": {"eV": 5.99, "difference_eV": 0.01, "difference_%": 0.1}}, "structure": {"about": "In Å, with atoms counted from 0.", "cell": [[10.788, 0.0, 0.0], [-5.394, 9.343, 0.0], [0.0, 0.0, 21.5]], "symbols": ["Ru", "Ru", "Ru", "Ru", "Ru", "Ru", "Ru", "Ru", "Ru", "Ru", "Ru", "Ru", "Ru", "Ru", "Ru", "Ru", "Ru", "Ru", "Ru", "Ru", "Ru", "Ru", "Ru", "Ru", "Ru", "Ru", "Ru", "Ru", "Ru", "Ru", "Ru", "Ru", "Ru", "Ru", "Ru", "Ru", "Ru", "Ru", "Ru", "Ru", "Ru", "Ru", "Ru", "Ru", "Ru", "Ru", "Ru", "Ru", "Ru", "Ru", "Ru", "Ru", "Ru", "Ru", "Ru", "Ru", "Ru", "Ru", "Ru", "Ru", "Ru", "Ru", "Ru", "Ru", "O", "O", "O", "O"], "positions": [[0.0, 1.557, 2.0], [-1.348, 3.893, 2.0], [-2.697, 6.228, 2.0], [-4.045, 8.564, 2.0], [2.697, 1.557, 2.0], [1.348, 3.893, 2.0], [0.0, 6.228, 2.0], [-1.348, 8.564, 2.0], [5.394, 1.557, 2.0], [4.045, 3.893, 2.0], [2.697, 6.228, 2.0], [1.348, 8.564, 2.0], [8.091, 1.557, 2.0], [6.743, 3.893, 2.0], [5.394, 6.228, 2.0], [4.045, 8.564, 2.0], [1.348, 0.779, 4.126], [0.0, 3.114, 4.126], [-1.348, 5.45, 4.126], [-2.697, 7.786, 4.126], [4.045, 0.779, 4.126], [2.697, 3.114, 4.126], [1.348, 5.45, 4.126], [0.0, 7.786, 4.126], [6.743, 0.779, 4.126], [5.394, 3.114, 4.126], [4.045, 5.45, 4.126], [2.697, 7.786, 4.126], [9.44, 0.779, 4.126], [8.091, 3.114, 4.126], [6.743, 5.45, 4.126], [5.394, 7.786, 4.126], [0.005, 1.555, 6.218], [-1.323, 3.903, 6.282], [-2.692, 6.226, 6.218], [-4.02, 8.574, 6.283], [2.699, 1.53, 6.282], [1.318, 3.908, 6.279], [0.002, 6.202, 6.282], [-1.379, 8.579, 6.279], [5.399, 1.555, 6.218], [4.071, 3.903, 6.282], [2.702, 6.226, 6.218], [1.374, 8.574, 6.282], [8.093, 1.53, 6.282], [6.712, 3.908, 6.279], [5.396, 6.201, 6.282], [4.015, 8.579, 6.279], [1.43, 0.732, 8.375], [-0.006, 3.208, 8.375], [-1.267, 5.403, 8.375], [-2.703, 7.879, 8.375], [3.96, 0.736, 8.374], [2.691, 3.119, 8.278], [1.263, 5.407, 8.374], [-0.006, 7.79, 8.278], [6.824, 0.732, 8.375], [5.388, 3.208, 8.375], [4.127, 5.403, 8.375], [2.691, 7.88, 8.375], [9.354, 0.736, 8.374], [8.085, 3.119, 8.278], [6.657, 5.408, 8.374], [5.388, 7.79, 8.278], [-0.002, 1.558, 9.512], [-2.698, 6.229, 9.512], [5.392, 1.558, 9.512], [2.695, 6.229, 9.512]], "held_atoms": [0, 1, 2, 3, 4, 5, 6, 7, 8, 9, 10, 11, 12, 13, 14, 15, 16, 17, 18, 19, 20, 21, 22, 23, 24, 25, 26, 27, 28, 29, 30, 31], "kicked_atoms": [64], "direction_of_the_kick": [-0.286, 0.311, 0.906], "moves_of_over_0.2_Å_by_the_end_of_the_trial_at_7.612_eV": {"O 64": [-1.66, 1.92, 2.63]}}, "run_times": ["r²SCAN relaxation in VASP (68 atoms): 1,602 s on 32 vCPUs (AMD EPYC).", "single point in VASP (r²SCAN), 8 runs (67 to 68 atoms): 362 to 1,135 s each on 32 vCPUs (AMD EPYC, Intel Xeon).", "single points of a free atom or molecule in VASP, in several spin states (r²SCAN) (1 atoms): 37 s on 16 vCPUs (AMD EPYC).", "a leg of a r²SCAN trajectory in VASP, 15 runs (68 atoms): 3,580 to 11,330 s each on 32 vCPUs (AMD EPYC, Intel Xeon).", "single points in VASP (r²SCAN, r²SCAN+rVV10, PBEsol, RPBE), 2 runs (67 to 68 atoms): 617 to 988 s each on 32 vCPUs (AMD EPYC).", "single points of a free atom or molecule in VASP, in several spin states (r²SCAN, r²SCAN+rVV10, PBEsol, RPBE) (1 atoms): 45 s on 16 vCPUs (AMD EPYC).", "r²SCAN single point in VASP, with Bader's charges by critic2 (68 atoms): 306 s on 32 vCPUs (AMD EPYC)."]}